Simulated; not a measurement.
{"formula": "Ba2Zn2GeSi", "space_group": "P-6m2", "property": "orbital make-up of the electronic states", "method": {"name": "r²SCAN, with Löwdin's projections of the states", "program": "our DFT code", "known_error": "In our tests on 61 crystals, our DFT code and VASP agreed within 0.05 eV on a centre and 1 point on a share nine times in ten, but another choice of orbitals often changes a share by 10 to 60% of itself, and typically moves a centre by 0.1 eV, or by 0.3 for an early metal's d and 0.7 for a metal's p."}, "notes": ["Our DFT code projects the states on free atoms' orbitals, made orthogonal by Löwdin's method, and our own script averages over energy, so counts and shares are approximate.", "A shell's centre is the mean energy of the middle 80% of its filled states, over all its element's atoms, and its marks are the means around their 10% and 90% points. Its count includes its share of the bonds, so a formally empty shell has one too.", "In our tests against measurement (in arXiv:1505.05245 and arXiv:2007.11150), r²SCAN put the d states of Zn and Cd 1.6 to 3.2 eV too high.", "Energies are from the Fermi level, and states are counted down to −17 eV. A shell may have gaps between its marks, so its centre is a mean and needn't be a level. Weight in a distant band can pull a mark far out, and the centre too.", "Densities of states are of both spins, and are converged to about 5%, except beside narrow peaks and in dips. Those at the Fermi level are averaged over about 0.1 eV, so beside a steep edge they take in its tail.", "The rest of the states lies in shells that aren't named, such as most elements' outer s, or in no orbital, as between the atoms. Most metals' empty p shells aren't projected on, so their neighbours' counts and shares take in part of that weight.", "The empty d shell of Ba is projected on for the shares, and not for the counts.", "The d shell of Ba is wide enough to take in part of the neighbours' states, so its weight at the Fermi level can be too high.", "These states are calculated without spin–orbit coupling, which would split Ba 5p."], "values": {"filled_shells": {"Ba 5p": {"electrons_per_atom": 6.0, "centre_eV": -13.71, "lower_mark_eV": -14.0, "upper_mark_eV": -13.4}, "Zn 3d": {"electrons_per_atom": 10.0, "centre_eV": -7.34, "lower_mark_eV": -7.6, "upper_mark_eV": -7.0}, "Ge 4s": {"electrons_per_atom": 1.7, "centre_eV": -8.07, "lower_mark_eV": -9.1, "upper_mark_eV": -4.3}, "Ge 4p": {"electrons_per_atom": 4.2, "centre_eV": -1.76, "lower_mark_eV": -4.9, "upper_mark_eV": -0.6}, "Si 3p": {"electrons_per_atom": 4.2, "centre_eV": -1.74, "lower_mark_eV": -4.9, "upper_mark_eV": -0.6}}, "states_at_the_fermi_level_per_eV_per_atom": 0.19, "mean_states_per_eV_per_atom_in_ranges_from_the_fermi_level": {"−1.5 to 0 eV": 0.63, "−0.3 to 0 eV": 0.19, "0 to 0.3 eV": 0.26, "0 to 1.5 eV": 0.41}, "shares_at_the_fermi_level_percent": {"Ba 5d": 50, "Ge 4p": 22, "Si 3p": 13, "Zn 3d": 1, "the rest": 14}, "states_at_the_fermi_level_per_eV_per_atom_of_its_element": {"Ba 5d": 0.28, "Zn 3d": 0.006, "Ge 4s": 0.002, "Ge 4p": 0.25, "Si 3p": 0.14}}, "structure": {"cell": {"a": 4.386, "c": 9.82}, "sites": [["Ba", "2g", 0, 0, 0.2483], ["Zn", "1c", "1/3", "2/3", 0], ["Zn", "1f", "2/3", "1/3", 0.5], ["Ge", "1d", "1/3", "2/3", 0.5], ["Si", "1e", "2/3", "1/3", 0]], "relaxed_in": "r²SCAN", "starting_structure": "a calculated one from the Open Quantum Materials Database"}, "ground_state": {"method": "r²SCAN", "program": "our DFT code", "energy_above_hull_meV_per_atom": 1, "magnetic_order": "none"}, "notes_on_the_results": {"notes": ["Within 1.5 eV of the Fermi level the density of states, per eV and atom and averaged over about 0.1 eV, is highest (1.23) at −0.90 eV. It stays above half of that from −1.88 to −0.63 eV, which reaches beyond those 1.5 eV. Within 1.5 eV of the Fermi level it is lowest (0.18) at −0.05 eV."]}, "run_times": {"this_property": ["Our DFT code, r²SCAN single point with density of states, 2 runs (6 atoms, 324 k-points, 2,023-point k-mesh for the density of states): 47 to 51 s each on 4 vCPUs (AMD EPYC).", "Of these, the runs added for the analysis of the shells (methods run: r²SCAN) used 3.1 vCPU-minutes.", "Of these, the runs added for the analysis of the Fermi level (methods run: r²SCAN) used 3.4 vCPU-minutes.", "A calculation may also rest on runs that weren't added for it."]}}